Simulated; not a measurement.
{"formula": "Sr2Pd4CuSb3", "space_group": "P-4m2", "property": "vacancy", "of": {"defect": "Sr vacancy", "charge": 0}, "method": {"name": "r²SCAN supercell, relaxed in a fixed cell", "program": "dft", "known_error": "In 25 pure metals the vacancy's energy was 0.3 eV from the measured one on average and up to 1.1 eV off; no alloy or metallic compound was checked, and of magnetic compounds only two oxides, whose O vacancies were 0.3 and 0.9 eV too high."}, "notes": ["It is in a supercell of 50 atoms that repeats every 10.3 Å.", "In the compound the chemical potential of Sr is at most its element's, and wherever it is lower, the vacancy costs less by as much.", "The values leave out spin–orbit coupling."], "values": {"formation_energy_with_its_atom_put_in_its_element_eV": 3.8, "the_same_with_no_atom_moved_eV": 3.91, "element_as": "fcc Sr (space group Fm-3m, ferromagnetic in r²SCAN, unlike the real metal; the moments lower that metal by about 8 meV per Sr atom)", "change_of_net_moment_muB": 0.0}, "structure": {"cell": {"a": 4.587, "c": 10.512}, "sites": [["Sr", "2g", 0, 0.5, 0.254], ["Pd", "1a", 0, 0, 0], ["Pd", "1b", 0.5, 0.5, 0], ["Pd", "2g", 0, 0.5, 0.6178], ["Cu", "1c", 0.5, 0.5, 0.5], ["Sb", "1d", 0, 0, 0.5], ["Sb", "2g", 0, 0.5, 0.8676]], "relaxed_in": "r²SCAN", "starting_structure": "a calculated one from the Alexandria database"}, "ground_state": {"method": "r²SCAN", "program": "dft", "energy_above_hull_meV_per_atom": 14, "magnetic_order": "none"}, "notes_on_the_results": {"notes": ["Relaxing moves the nearest atoms: 2 Cu by 0.13 Å inwards; 7 Sb by between 0.16 Å inwards and 0.04 Å outwards; 9 Pd by between 0.08 Å inwards and 0.21 Å outwards.", "A learned potential (PET-OMat) gave DFT its first guess, and found no other low minimum by pushing the atoms around this vacancy."]}, "run_times": {"this_property": ["The learned potential PET-OMat, relaxations of a supercell with a vacancy (49 atoms, 1 defect position): 33 s on 16 vCPUs (AMD EPYC).", "r²SCAN relaxation in a fixed cell, 2 runs (18 k-points, 5 steps): 51 s (49 atoms) and 56 s (50 atoms) on 16 vCPUs (AMD EPYC).", "r²SCAN single point, 4 runs (49 atoms): from 30 s (18 k-points) to 3.8 min (144 k-points) on 16 vCPUs, summing to 7.8 min.", "r²SCAN single point, 2 runs (10 atoms): 46 s (90 k-points) and 5.0 min (720 k-points) on 4 vCPUs (Intel Xeon).", "Together these used 3.1 vCPU-hours.", "Its runs, timed or not, include those on the perfect crystal, but not any shared ones behind its element's energy."]}}